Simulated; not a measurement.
{"formula": "Cs3SbS3", "space_group": "P2_13", "property": "surface energy and band edges", "of": {"face": "(1 1 1)", "terminations": ["half a plane of Cs, with Cs4S3 at 1.56 Å beneath it as cut", "half a plane of Cs, with 3 S at 0.84 Å beneath it as cut"]}, "method": {"name": "r²SCAN+rVV10 on a slab", "program": "dft"}, "notes": ["The cut leaves half of one plane on each side, and a face that ends in a whole plane can have very different values.", "The cut breaks 13.3 Cs–S (3.41 to 3.88 Å) bonds per nm², for the two new faces together.", "The slab's two sides differ, so its energy and stress are their means, and any pair of numbers is in the order of the terminations.", "The slab is bare and stoichiometric. A learned potential (PET-OMat) chose its cut.", "The values leave out spin–orbit coupling.", "The remaining notes are on the crystal's structure and ground state.", "The gap in r²SCAN+rVV10 is typically 20 to 30% too narrow, by our tests."], "caution": "Some of these results are doubtful; see the notes after them.", "structure": {"cell": {"a": 10.214}, "sites": [["Cs", "4a", 0.0595, 0.0595, 0.0595], ["Cs", "4a", 0.5636, 0.5636, 0.5636], ["Cs", "4a", 0.8197, 0.8197, 0.8197], ["Sb", "4a", 0.279, 0.279, 0.279], ["S", "12b", 0.0515, 0.2582, 0.3467]], "relaxed_in": "r²SCAN+rVV10", "starting_structure": "a calculated one from the Materials Project", "slab": {"atoms": 84, "thickness_A": 17.7, "surface_cell": {"a": 14.45, "b": 14.45, "gamma": 60.0}}}, "values": {"mean_surface_energy_J_per_m2": null, "ionisation_energy_eV": null, "electron_affinity_eV": null}, "ground_state": {"method": "r²SCAN+rVV10", "program": "dft", "energy_above_hull_meV_per_atom": 0, "magnetic_order": "none"}, "notes_on_the_results": {"notes": ["As cut, the slab has an electric field inside, from a polar cut or from charge that passes between its sides, and it wasn't relaxed. Another termination of this face needn't have one. Such a field tilts a slab's levels, and makes its energy depend on its thickness. So its figures are unreliable, and none is given as a value.", "The remaining notes are on the crystal's structure and ground state.", "Learned potentials relaxed some other structures of this formula and put them higher, and DFT didn't calculate them, so one may still be lower."], "on_the_method": {"known_error": "None applies, since it gives no value."}}, "run_times": {"this_property": ["The learned potential PET-OMat, first guess at the structure, which DFT may not use (28 atoms): 16 s on 4 vCPUs (Intel Xeon).", "The learned potential PET-OMat, screening and relaxations of candidate slabs, 4 runs (at most 128 atoms): from 1.9 min (1 face) to 7.8 min (8 faces) on 16 vCPUs (AMD EPYC), summing to 16 min.", "r²SCAN+rVV10 relaxation in a fixed cell, 7 runs (cell with vacuum): from 52 s (56 atoms, 4 k-points, 5 steps) to 3.4 min (84 atoms, 8 k-points, 6 steps) on 16 vCPUs, summing to 13 min.", "r²SCAN+rVV10 relaxation in a fixed cell (140 atoms, 8 k-points, cell with vacuum, 12 steps): 7.7 min on 32 vCPUs (AMD EPYC).", "r²SCAN+rVV10 single point, 5 runs: from 22 s (28 atoms, 12 k-points) to 2.2 min (56 atoms, 4 k-points, cell with vacuum) on 4 vCPUs, summing to 5.0 min.", "r²SCAN+rVV10 single point, 11 runs: from 36 s (56 atoms, 4 k-points, cell with vacuum) to 4.7 min (84 atoms, 16 k-points, cell with vacuum) on 16 vCPUs, summing to 20 min.", "r²SCAN+rVV10 single point, 2 runs (cell with vacuum): 3 s (56 atoms, 4 k-points) and 4 s (84 atoms, 2 k-points) on one H100 GPU.", "r²SCAN+rVV10 single point (140 atoms, 18 k-points, cell with vacuum): 5.3 min on 32 vCPUs (AMD EPYC).", "r²SCAN+rVV10 single point with band energies, 3 runs: from 10 s (28 atoms, 3×3×3 k-mesh, bands at 1 k-point) to 3.2 min (84 atoms, 4 k-points, bands at 12 k-points, cell with vacuum) on 16 vCPUs (AMD EPYC), summing to 6.0 min.", "r²SCAN+rVV10 single point with band energies (140 atoms, 18 k-points, bands at 9 k-points, cell with vacuum): 7.2 min on 32 vCPUs (AMD EPYC).", "r²SCAN+rVV10 single point with band energies (28 atoms, 2×2×2 k-mesh, bands at 1 k-point): 22 s on 4 vCPUs (AMD EPYC).", "HSE06 single point with band energies (28 atoms, 3×3×3 k-mesh, bands at 2 k-points): 57 s on 32 vCPUs (AMD EPYC).", "HSE06 single point, 2 runs (cell with vacuum): 3.1 min (56 atoms, 4 k-points) and 5.7 min (84 atoms, 2 k-points) on 16 vCPUs (AMD EPYC).", "Together these used 29 vCPU-hours and 8 s of an H100.", "These runs were for 6 cuts of its faces together."]}}